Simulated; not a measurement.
{"formula": "AlSnP14", "space_group": "Pnma", "property": "electric field gradients and quadrupole couplings", "method": {"name": "r²SCAN", "program": "dft", "known_error": "In our tests on 74 crystals, 83 quadrupole couplings of various elements lay typically 10% from the measured ones, and within 25% four times in five, though small ones can be far off."}, "notes": ["The gradients are for atoms at rest. Vzz is the tensor's principal value of largest size. A coupling is the size of eQVzz/h, for the isotope's tabulated quadrupole moment Q (Stone, IAEA, INDC(NDS)-0833, 2021). A site's number counts its element's sites in the structure's order.", "Spin–orbit coupling is left out, which can move the gradients at and beside Sn. In our tests it moved some heavy elements' by next to nothing, and Bi's in Bi₂Se₃ by over half."], "caution": "Some of these results are doubtful; see the notes after them.", "values": {"sites": {"Al": {"Vzz_1e21_V_per_m2": 0.88, "asymmetry": 0.95, "Vzz_axis": "at 26° to its shortest bond (to P)", "isotope": "27Al", "quadrupole_coupling_size_MHz": 3.1, "highest_NQR_line_MHz": 0.828}, "Sn": {"Vzz_1e21_V_per_m2": -17.4, "asymmetry": 0.25}, "P1": {"Vzz_1e21_V_per_m2": -6.11, "asymmetry": 0.37}, "P2": {"Vzz_1e21_V_per_m2": -8.98, "asymmetry": 0.31}, "P3": {"Vzz_1e21_V_per_m2": -5.36, "asymmetry": 0.55}, "P4": {"Vzz_1e21_V_per_m2": -8.78, "asymmetry": 0.39}, "P5": {"Vzz_1e21_V_per_m2": -8.4, "asymmetry": 0.37}, "P6": {"Vzz_1e21_V_per_m2": -8.46, "asymmetry": 0.35}, "P7": {"Vzz_1e21_V_per_m2": -8.65, "asymmetry": 0.19}, "P8": {"Vzz_1e21_V_per_m2": 7.61, "asymmetry": 0.88}, "P9": {"Vzz_1e21_V_per_m2": -8.66, "asymmetry": 0.24}}}, "structure": {"cell": {"a": 12.822, "b": 9.761, "c": 10.687}, "sites": [["Al", "4c", 0.1703, 0.25, 0.0103], ["Sn", "4c", 0.3264, 0.25, 0.4205], ["P", "4c", 0.0254, 0.25, 0.1535], ["P", "4c", 0.0968, 0.25, 0.6066], ["P", "4c", 0.314, 0.25, 0.1595], ["P", "4c", 0.4514, 0.25, 0.7812], ["P", "8d", 0.0268, 0.5796, 0.1445], ["P", "8d", 0.0567, 0.0803, 0.2882], ["P", "8d", 0.0893, 0.5756, 0.5921], ["P", "8d", 0.1424, 0.0515, 0.8797], ["P", "8d", 0.1911, 0.0791, 0.682]], "relaxed_in": "r²SCAN", "starting_structure": "a guess, made by putting other elements into another crystal's structure, and relaxing or resizing it with learned potentials"}, "ground_state": {"method": "r²SCAN", "program": "dft", "energy_above_hull_meV_per_atom": 54, "magnetic_order": "none"}, "notes_on_the_results": {"notes": ["By Löwdin's projections, Al's p orbital along the axis of Vzz holds 0.55 electrons, and the two across it 0.60 each on average. These counts move charge from anions to cations, so they compare only between sites with like neighbours, and to about 0.03 electron. In our tests an imbalance of under 0.2 electron followed the gradient poorly.", "At Sn, P1, P2, P3, P4, P5, P6, P7, P8 and P9, a coarser mesh of k-points may change the gradient by up to a quarter, or by 0.04 × 10²¹ V/m² where it is small.", "Where the asymmetry is near 1, Vzz's sign and axis say little.", "The remaining notes are on the crystal's structure and ground state.", "The ground state's Fermi level lies about 0.4 eV above a gap of about 1.2 eV, with 4 electrons between them for every 64 atoms."]}, "run_times": {"this_property": ["r²SCAN single point with electric field gradients, 2 runs (64 atoms): 36 s (54 k-points) and 39 s (72 k-points) on 16 vCPUs (AMD EPYC).", "r²SCAN single point (64 atoms, 72 k-points): 73 s on 16 vCPUs (AMD EPYC).", "Together these used 39 vCPU-minutes."]}}